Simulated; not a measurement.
{"formula": "LaScO3", "space_group": "R-3c", "property": "refractive index and optical absorption", "method": {"name": "r²SCAN by independent particles, moved to HSE06's gap, without excitons, local fields, phonons or spin–orbit coupling", "program": "dft", "known_error": "In our tests on 54 crystals with direct gaps over 1.2 eV, it missed the refractive index measured below the gap by 3% on average, while Abbe numbers were about a quarter too high, and absorption near the edge was often only half the measured."}, "notes": ["r²SCAN misplaces the f levels of La, so the transitions from or to them are unreliable.", "The remaining notes are on the crystal's structure and ground state.", "The gap in r²SCAN is typically 20 to 30% too narrow, by our tests."], "structure": {"cell": {"a": 5.765, "c": 13.853}, "sites": [["La", "6a", 0, 0, 0.25], ["Sc", "6b", 0, 0, 0], ["O", "18e", 0.41, 0, 0.25]], "relaxed_in": "r²SCAN", "starting_structure": "a calculated one from the Open Quantum Materials Database"}, "values": {"refractive_index_at_long_wavelengths": 2.06, "electronic_permittivity": 4.25, "refractive_index_at_589_nm": 2.1, "refractive_index_at_589_nm_by_polarisation": {"across c": 2.13, "along c": 2.04}, "birefringence_at_long_wavelengths": 0.083, "birefringence_at_589_nm": 0.087, "abbe_number": 40, "onset_of_direct_absorption_at_1_per_μm_eV": 6.04, "onset_above_band_gap_eV": 0.23, "onset_of_direct_absorption_at_10_per_μm_eV": 6.2, "direct_absorption_at_589_nm_per_μm": 0, "efficiency_of_an_ideal_solar_cell_0.5_μm_thick_by_direct_absorption_percent": 0.0}, "measured": ["Measured on LaScO3 (Pnma): refractive index 2.15 (film, ellipsometry at 400 nm).", "Measured on LaScO3 (Pnma): refractive index 2.11 (film, ellipsometry at 400 nm)."], "ground_state": {"method": "r²SCAN", "program": "dft", "energy_above_hull_meV_per_atom": 22, "magnetic_order": "none"}, "notes_on_the_results": {"notes": ["Every transition is moved up by 1.19 eV, which makes the least direct gap 5.81 eV, as in HSE06. That is also its band gap.", "The transition across r²SCAN's least direct gap, at Γ, is weak: its Kane energy 2|p|²/m is 0.24 eV, as a mean over polarisations (0.00 across c and 0.71 along c). The first transition at that point whose mean Kane energy is 1 eV or more lies 0.60 eV higher.", "Some polarisation reaches 1 per μm at 5.93 eV, and at 6.08 eV all of them do, a spread of 0.15 eV. By axis, it is first reached at 6.08 eV across c and 5.93 eV along c.", "Up to 13 eV, the mean ε₂, smoothed, has peaks of 6.2 at 7.2 eV, 6.8 at 8.3 eV, 7.4 at 9.6 eV and 6.9 at 11.0 eV.", "The onsets share the error of HSE06's gap. In our tests on crystals other than halides to which it gave 4 to 6 eV, HSE06 missed 14 measured band gaps by 0.4 eV on average, nearly always too narrow, and 28 edges of absorption by as much, either way.", "The remaining notes are on the crystal's structure and ground state.", "The crystal lies 22 meV per atom above another structure of this formula, a measured one (COD 1532823) in space group Pnma."]}, "run_times": {"this_property": ["HSE06 single point with band energies (10 atoms, 50 k-points, bands at 3 k-points): 10 s on 16 vCPUs (AMD EPYC).", "r²SCAN single point with independent-particle optics, 2 runs (10 atoms, 5×5×5 k-mesh): 8 s (1 k-point for the optics, 54 empty bands) and 2.8 min (64 empty bands) on 4 vCPUs (AMD EPYC).", "Together these used 14 vCPU-minutes."]}}